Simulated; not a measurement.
{"material": "amorphous SiO₂/largely crystalline HfO₂ with an oxide layer of Pr, at 3.6×10¹⁴ cations/cm²", "family": "thinner and thicker dipole layers between amorphous silica and largely crystalline hafnia", "design": {"dopant": "Pr", "codopant": null, "share": 50, "cations": 4}, "added_cations_1e14_per_cm2": {"Pr": 3.63}, "method": "Learned potentials made this structure. NEP89 quenched the two films, and PET-MAD relaxed them, and then, with every mass set to 25 u, melted the middle of the stack at 5000 K, held it at 3200 K for 4.5 ps, cooled it to 1400 K in 9 ps and then to 100 K, and relaxed it. r²SCAN in our DFT code at 500 eV (PAW, Γ point, dipole correction) then relaxed it for up to 12 steps, towards 0.12 eV/Å. Atoms tagged 0 stayed where the potentials put them, and those tagged 2 moved as one body. The undoped stacks' and crystalline oxides' values were calculated beforehand in our DFT code, with the same PAW files. A threshold shift is the vacuum step of a blank, which is the same stack with a layer of HfO₂, less this stack's. The learned potential is poor for open 4f shells, so it melted La in place of Pr, and only the DFT relaxation tells the two apart. There Pr is trivalent, with its 4f electrons held in the core, so their levels are left out of the gap. The blank's layer has as many cations as this one. What HSE06 adds to the blank is taken from a blank with eight. No cell was tested for whether bonds still join the silica to the hafnia.", "check_against_measurements": "At this dose the method failed its check. With La, Al and Y, mean shifts from the blank were 0.165 V off, where predicting no shift gives 0.166, though the three came out in the measured order. From the stack with no layer, which wasn't the check's zero, they were 0.05 V off. The measured values were interpolated or scaled from other doses, and the other elements and quantities are unchecked at this one. No measured shift was compared for Pr.", "limits": "There is no silicon channel, gate metal or fixed charge, and the layer was put at the interface by hand. The potentials have no explicit long-range electrostatics. PET-MAD's energies favour large dipoles more than r²SCAN's do, so it probably exaggerates differences between layers. The slab's free faces can set its gap. The melt's height is fixed by an assumed volume for each oxide, which the added thickness mostly repeats.", "note": "This is one small glass. Its step scatters from glass to glass by 0.6 to 1.2 V, depending on the layer, so only the mean of many is a prediction. A state's shares are as our DFT code divides it among the atoms, and another division would give other shares.", "caution": "Some of these results are doubtful; see the notes after them.", "zero_of_the_shifts": "The blank only adds HfO₂ to HfO₂, which should shift nothing, yet its vacuum step lies 0.21 ± 0.05 V from that of the stack with no layer, for an unknown cause. So the zero of these shifts is unsure by about that much, and those from the blank were mostly more negative than the measured ones.", "threshold_shift_of_all_cells_V": {"mean": -0.309, "standard_error": 0.072, "cells": 127, "mean_from_the_stack_with_no_layer": -0.095}, "r2SCAN": {"vacuum_step_hafnia_less_silica_eV": -1.387, "slab_gap_eV": 4.085, "highest_filled_state_shares": {"O": 0.95, "Si": 0.02, "Hf": 0.01, "Pr": 0.02}, "lowest_empty_state_shares": {"O": 0.4, "Si": 0.0, "Hf": 0.59, "Pr": 0.0}, "threshold_shift_V": 0.074, "largest_force_left_eV_per_angstrom": 0.088, "dopants": {"Pr": {"effective_coordination_number": 6.77, "oxygen_bond_angstrom": 2.504, "share_of_its_oxygens_on_Si": 0.41, "share_of_its_oxygens_on_Hf": 0.73}}, "Si_O_Si_bridges": 43, "oxygens_on_one_Si": 10, "O_O_bonds": 0}, "structure_from_the_learned_potentials": {"cell_angstrom": [10.5, 10.5, 28.0], "elements": "O Si O Si O O O Si Si Si Si O O O O O O O Si O O O O O O O O Si Si O O O Si Si Si Si O O O O O Si O Si Si O O Si O O O Si Si Si O O Si O O O O O O O O O O Si Si O O Si O O O O Hf O Hf O Hf O O O O O O O Hf O O O O Hf O Hf Hf Hf Hf Hf O O O O O O O O Hf Hf O O O O O O O O Hf Hf O O Hf O Hf O O Hf O Hf O Hf O O Hf O Hf O Hf Hf O Hf O O O Pr Pr Pr O O O O O Pr", "tags": "1110001101110111100011001101110100101100111100011110000000010000010000011221121111111212211212212211222212111121112221121222222221121121221211221111111111", "positions_angstrom": [[5.814, 3.968, 12.02], [2.977, 1.574, 12.532], [7.198, 2.596, 10.27], [8.991, 2.382, 6.507], [5.299, 9.043, 7.406], [9.316, 6.219, 5.421], [2.76, 8.185, 13.998], [10.296, 0.91, 10.677], [4.609, 7.704, 7.989], [0.331, 4.166, 10.374], [5.608, 10.462, 13.817], [1.335, 5.959, 13.845], [9.418, 9.768, 7.769], [7.563, 3.25, 15.244], [7.214, 5.302, 10.044], [2.91, 6.916, 11.712], [4.063, 5.307, 9.915], [3.86, 3.095, 8.295], [1.38, 1.75, 6.866], [6.755, 5.609, 5.414], [0.514, 4.902, 11.783], [4.461, 7.793, 9.598], [10.026, 8.776, 5.42], [5.055, 3.831, 6.155], [6.79, 1.02, 14.067], [8.962, 0.729, 9.766], [8.08, 2.36, 7.861], [4.251, 6.699, 10.79], [9.774, 8.761, 11.698], [0.44, 7.985, 12.543], [10.437, 7.407, 7.619], [4.351, 0.915, 13.293], [5.292, 5.45, 6.087], [2.692, 6.386, 6.438], [2.573, 0.83, 9.598], [8.342, 5.941, 9.047], [5.615, 6.944, 11.705], [9.74, 5.156, 9.616], [0.071, 2.704, 6.78], [8.96, 0.892, 5.803], [1.771, 4.081, 9.639], [1.896, 7.26, 12.99], [10.462, 2.548, 10.747], [6.67, 7.864, 12.552], [9.948, 10.167, 6.271], [8.339, 5.241, 7.606], [8.464, 3.611, 5.588], [7.667, 1.492, 9.16], [8.281, 8.082, 12.076], [8.726, 7.024, 17.464], [9.802, 10.403, 11.966], [4.161, 2.634, 6.773], [5.199, 0.071, 7.921], [8.218, 5.172, 5.987], [0.951, 0.298, 6.268], [2.693, 2.35, 6.101], [10.4, 7.28, 5.988], [2.547, 5.174, 7.531], [3.906, 0.121, 8.9], [10.144, 8.536, 10.127], [8.208, 7.57, 8.888], [5.4, 6.366, 7.454], [3.919, 6.022, 5.404], [6.625, 0.3, 8.629], [1.715, 1.569, 8.43], [3.203, 1.549, 10.915], [4.995, 1.237, 6.795], [9.597, 8.398, 8.619], [3.162, 4.442, 8.859], [3.12, 7.67, 7.332], [1.366, 6.71, 5.587], [7.133, 4.029, 11.114], [3.047, 3.135, 12.991], [1.911, 9.749, 22.592], [1.912, 6.251, 22.596], [0.01, 3.443, 14.175], [1.66, 2.456, 17.339], [1.909, 2.748, 22.592], [6.703, 10.267, 16.883], [8.151, 1.323, 17.14], [9.78, 0.58, 18.322], [3.778, 5.08, 14.841], [8.696, 4.194, 17.702], [3.264, 3.162, 18.341], [0.266, 0.946, 16.547], [4.316, 4.501, 20.582], [5.988, 6.281, 19.012], [9.565, 4.506, 20.581], [3.061, 8.0, 22.168], [5.546, 10.029, 18.646], [8.124, 9.628, 18.399], [9.569, 7.999, 20.583], [0.587, 6.432, 18.67], [3.058, 0.999, 22.165], [6.836, 1.002, 20.779], [9.819, 5.015, 13.328], [0.475, 9.749, 21.062], [5.726, 6.25, 21.067], [1.919, 7.863, 18.492], [8.011, 7.606, 15.562], [9.562, 1.005, 20.58], [1.591, 4.501, 20.778], [9.602, 9.753, 22.53], [9.6, 2.753, 22.532], [9.399, 6.098, 15.179], [9.604, 6.251, 22.538], [1.12, 4.332, 16.531], [8.249, 9.523, 15.488], [7.072, 3.18, 17.182], [7.382, 7.769, 18.662], [6.84, 4.502, 20.776], [2.26, 8.409, 16.685], [5.773, 2.912, 18.957], [2.797, 0.691, 17.591], [4.312, 1.0, 20.582], [7.163, 6.25, 22.595], [4.353, 9.752, 22.54], [5.6, 1.504, 16.789], [2.09, 4.058, 14.532], [8.307, 1.001, 22.164], [0.583, 9.59, 18.907], [4.353, 6.248, 22.536], [8.312, 8.0, 22.166], [1.596, 8.0, 20.776], [3.058, 4.498, 22.166], [7.159, 2.753, 22.593], [6.843, 7.999, 20.778], [5.722, 2.752, 21.066], [7.162, 9.749, 22.593], [4.439, 1.291, 18.449], [6.444, 8.039, 16.859], [5.724, 9.75, 21.067], [5.143, 9.757, 15.235], [2.564, 2.354, 15.502], [0.473, 2.751, 21.063], [6.779, 7.158, 14.034], [8.31, 4.501, 22.166], [1.587, 1.0, 20.776], [10.036, 5.429, 17.153], [0.475, 6.252, 21.066], [0.287, 2.321, 18.836], [4.503, 4.799, 18.45], [4.318, 8.006, 20.585], [4.349, 2.75, 22.534], [3.365, 6.416, 18.052], [9.021, 1.506, 14.722], [2.432, 10.396, 15.254], [5.443, 3.351, 14.09], [5.613, 4.566, 16.822], [1.769, 0.765, 13.187], [8.339, 4.256, 12.231], [1.206, 0.159, 10.269], [5.996, 9.333, 12.71], [4.121, 7.161, 15.719]]}, "structure_after_r2SCAN": {"cell_angstrom": [10.5, 10.5, 28.0], "elements": "O Si O Si O O O Si Si Si Si O O O O O O O Si O O O O O O O O Si Si O O O Si Si Si Si O O O O O Si O Si Si O O Si O O O Si Si Si O O Si O O O O O O O O O O Si Si O O Si O O O O Hf O Hf O Hf O O O O O O O Hf O O O O Hf O Hf Hf Hf Hf Hf O O O O O O O O Hf Hf O O O O O O O O Hf Hf O O Hf O Hf O O Hf O Hf O Hf O O Hf O Hf O Hf Hf O Hf O O O Pr Pr Pr O O O O O Pr", "tags": "1110001101110111100011001101110100101100111100011110000000010000010000011221121111111212211212212211222212111121112221121222222221121121221211221111111111", "positions_angstrom": [[5.922, 4.046, 12.048], [3.109, 1.797, 12.379], [7.169, 2.571, 10.255], [8.991, 2.382, 6.507], [5.299, 9.043, 7.406], [9.316, 6.219, 5.421], [2.941, 8.414, 13.767], [10.337, 0.986, 10.646], [4.609, 7.704, 7.989], [0.352, 4.227, 10.353], [5.774, 10.638, 13.573], [1.442, 6.171, 13.751], [9.418, 9.768, 7.769], [7.954, 3.491, 14.84], [7.216, 5.286, 10.013], [2.944, 6.977, 11.61], [4.086, 5.322, 9.886], [3.86, 3.095, 8.295], [1.38, 1.75, 6.866], [6.755, 5.609, 5.414], [0.604, 5.016, 11.725], [4.498, 7.823, 9.58], [10.026, 8.776, 5.42], [5.055, 3.831, 6.155], [7.012, 1.094, 13.914], [9.002, 0.771, 9.745], [8.08, 2.36, 7.861], [4.299, 6.716, 10.748], [9.834, 8.873, 11.673], [0.548, 8.185, 12.49], [10.437, 7.407, 7.619], [4.493, 1.104, 13.131], [5.292, 5.45, 6.087], [2.692, 6.386, 6.438], [2.596, 0.852, 9.575], [8.342, 5.941, 9.047], [5.675, 7.014, 11.641], [9.764, 5.209, 9.596], [0.071, 2.704, 6.78], [8.96, 0.892, 5.803], [1.774, 4.081, 9.612], [1.999, 7.446, 12.886], [10.488, 2.611, 10.742], [6.711, 7.994, 12.43], [9.948, 10.167, 6.271], [8.339, 5.241, 7.606], [8.464, 3.611, 5.588], [7.669, 1.488, 9.152], [8.364, 8.161, 12.072], [9.151, 7.342, 17.097], [9.826, 10.522, 11.967], [4.161, 2.634, 6.773], [5.199, 0.071, 7.921], [8.218, 5.172, 5.987], [0.951, 0.298, 6.268], [2.693, 2.35, 6.101], [10.4, 7.28, 5.988], [2.547, 5.174, 7.531], [3.906, 0.121, 8.9], [10.158, 8.61, 10.106], [8.208, 7.57, 8.888], [5.4, 6.366, 7.454], [3.919, 6.022, 5.404], [6.625, 0.3, 8.629], [1.715, 1.569, 8.43], [3.286, 1.66, 10.781], [4.995, 1.237, 6.795], [9.597, 8.398, 8.619], [3.162, 4.442, 8.859], [3.12, 7.67, 7.332], [1.366, 6.71, 5.587], [7.177, 4.013, 11.082], [3.216, 3.373, 12.696], [2.341, 10.039, 22.184], [2.342, 6.541, 22.188], [0.273, 3.516, 14.025], [2.093, 2.738, 16.989], [2.339, 3.039, 22.184], [7.087, 10.548, 16.45], [8.565, 1.574, 16.7], [10.204, 0.836, 17.925], [4.02, 5.352, 14.519], [9.104, 4.463, 17.392], [3.697, 3.446, 17.972], [0.691, 1.17, 16.15], [4.746, 4.791, 20.174], [6.441, 6.538, 18.604], [9.996, 4.797, 20.173], [3.492, 8.29, 21.76], [5.983, 10.337, 18.248], [8.547, 9.933, 17.99], [9.999, 8.289, 20.175], [1.022, 6.694, 18.316], [3.488, 1.29, 21.757], [7.267, 1.292, 20.371], [9.862, 4.994, 13.235], [0.906, 10.039, 20.654], [6.157, 6.541, 20.659], [2.385, 8.103, 18.156], [8.321, 7.824, 15.221], [9.993, 1.296, 20.172], [2.021, 4.791, 20.37], [10.032, 10.043, 22.122], [10.03, 3.044, 22.124], [9.563, 6.224, 14.901], [10.034, 6.541, 22.13], [1.476, 4.582, 16.221], [8.657, 9.72, 15.098], [7.549, 3.43, 16.774], [7.81, 8.091, 18.292], [7.271, 4.792, 20.368], [2.637, 8.667, 16.371], [6.226, 3.198, 18.549], [3.206, 0.961, 17.272], [4.742, 1.291, 20.174], [7.593, 6.541, 22.187], [4.783, 10.042, 22.132], [5.988, 1.801, 16.373], [2.342, 4.345, 14.215], [8.738, 1.292, 21.756], [1.001, 9.88, 18.522], [4.783, 6.538, 22.128], [8.742, 8.29, 21.758], [2.026, 8.29, 20.368], [3.489, 4.789, 21.758], [7.59, 3.043, 22.185], [7.273, 8.29, 20.37], [6.153, 3.042, 20.658], [7.592, 10.04, 22.185], [4.866, 1.585, 18.058], [6.829, 8.34, 16.534], [6.154, 10.04, 20.659], [5.314, 9.931, 14.989], [3.075, 2.675, 15.198], [0.903, 3.041, 20.655], [6.772, 7.396, 13.956], [8.74, 4.792, 21.758], [2.017, 1.29, 20.368], [10.414, 5.706, 16.831], [0.905, 6.542, 20.658], [0.697, 2.595, 18.442], [4.971, 5.062, 18.043], [4.748, 8.296, 20.177], [4.78, 3.04, 22.126], [3.824, 6.676, 17.662], [9.386, 1.598, 14.333], [2.736, 10.619, 15.023], [5.532, 3.44, 14.148], [6.014, 4.771, 16.375], [1.874, 1.043, 13.053], [8.495, 4.195, 12.054], [1.245, 0.205, 10.296], [6.084, 9.497, 12.447], [4.5, 7.434, 15.366]]}, "notes_on_the_results": {"known_limit": "Where our DFT code holds a lanthanide's 4f shell in the core, it uses pslibrary's PAW files with an added f projector. That projector was set by agreement with VASP, so a repeat in VASP isn't wholly independent. "}, "run_times": ["melt and quench of 2 cells with the learned potential PET-MAD, 64 runs (154 atoms): 2,975 to 7,373 s each on 4 vCPUs (AMD EPYC, Intel Xeon).", "r²SCAN relaxation in our DFT code, 128 runs (154 atoms): 126 to 710 s each on 16 vCPUs (AMD EPYC, Intel Xeon).", "HSE06 single point in our DFT code, 4 runs (154 atoms): 412 to 942 s each on 16 vCPUs (AMD EPYC, Intel Xeon)."]}